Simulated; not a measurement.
{"formula": "RbCrOsO6", "space_group": "P312", "property": "magnetic ordering temperature, exchange couplings and magnons", "method": {"name": "r²SCAN linear response, with a classical Monte Carlo", "program": "The DFT code and UppASD 6.0.2"}, "notes": ["These values belong to the calculated collinear order, which may well not be the real one, and another order would have others.", "The spins are turned slightly, with all the electrons free to relax, and the energy is mapped on E = −Σ J e·e over pairs of unit vectors, so a positive J favours parallel spins.", "The model leaves out anisotropy, which can hold a collinear order against a small gain.", "The Curie–Weiss temperature is much rougher than an ordering temperature, and can have the wrong sign where couplings compete.", "A coupling's neighbours are the number of such pairs that an atom of its first site has, on average.", "With the same couplings, quantum spins S would have mean-field and Curie–Weiss temperatures (S + 1)/S times as large as these classical ones.", "The values leave out spin–orbit coupling.", "The remaining notes are on the crystal's structure and ground state.", "r²SCAN can choose the wrong magnetic order, or give one to a crystal that really has none."], "caution": "Some of these results are doubtful; see the notes after them.", "values": {"neel_temperature_K": null, "mean_field_temperature_K": null, "curie_weiss_temperature_K": -289, "model_keeps_the_order": false, "magnon_bandwidth_meV": null, "mean_spins_with_what_they_induce_μB": {"Cr": 2.84}, "chief_couplings": [{"pair": "Cr–Cr", "distance_Å": 5.12, "neighbours": 2, "spins": "opposed", "J_meV": -18.2}, {"pair": "Cr–Cr", "distance_Å": 5.12, "neighbours": 4, "spins": "half opposed", "J_meV": -9.6}, {"pair": "Cr–Cr", "distance_Å": 8.05, "neighbours": 12, "spins": "half opposed", "J_meV": 0.01}, {"pair": "Cr–Cr", "distance_Å": 8.86, "neighbours": 2, "spins": "parallel", "J_meV": 1.5}, {"pair": "Cr–Cr", "distance_Å": 8.86, "neighbours": 2, "spins": "opposed", "J_meV": -1.1}, {"pair": "Cr–Cr", "distance_Å": 8.86, "neighbours": 2, "spins": "parallel", "J_meV": -0.5}, {"pair": "Cr–Cr", "distance_Å": 10.23, "neighbours": 2, "spins": "opposed", "J_meV": 0.34}, {"pair": "Cr–Cr", "distance_Å": 10.23, "neighbours": 2, "spins": "opposed", "J_meV": 0.16}, {"pair": "Cr–Cr", "distance_Å": 10.23, "neighbours": 2, "spins": "parallel", "J_meV": -0.16}]}, "structure": {"cell": {"a": 5.116, "c": 6.22}, "sites": [["Rb", "1a", 0, 0, 0], ["Cr", "1d", "1/3", "2/3", 0.5], ["Os", "1f", "2/3", "1/3", 0.5], ["O", "6l", 0.3955, 0.0083, 0.6678]], "relaxed_in": "r²SCAN", "starting_structure": "a calculated one from the Alexandria database"}, "ground_state": {"method": "r²SCAN", "program": "dft", "energy_above_hull_meV_per_atom": 103, "magnetic_order": "antiferromagnetic", "kind_of_order_is_decided_in_this_method": false}, "notes_on_the_results": {"notes": ["In this calculation it is an insulator, with a gap of 0.35 eV. That is judged on a k-mesh, between whose points so narrow a gap may close. The moment on O (0.12 μB) counts as induced, and not as a spin. Induced moments are by Hirshfeld's partitioning.", "All of one atom's couplings add up to: Cr +40.5 meV. In such a sum each counts as positive where it favours this order. The model fades them out between 7 and 14 Å, and each sum is of the faded ones, though the chief couplings are given whole. Pairs that the crystal's symmetry relates have different couplings in this order, which no Heisenberg model on a rigid lattice would give. One cause may be that the order strains the cell, so that the pairs' lengths differ from those listed by up to 0.05 Å. The couplings are therefore averaged, and then add up to: Cr +24.7 meV. In the model, parallel spins lie 50 meV per spin above this order, with the structure held.", "Cooled in UppASD, the model ends in a spiral or canted state, 6.1 meV per spin below this order. That gain is 33.1% of the cooled state's energy. In that state the Cr–Cr pairs at 5.12 Å that are parallel in this order have a mean cosine of −0.50, and the Cr–Cr pairs at 5.12 Å that are opposed in this order have a mean cosine of −0.50. That is for the averaged couplings. With those that were calculated, a small turn lowers this order's energy.", "In a classical Monte Carlo (UppASD) the cooled state orders at 44 K, against 143 K in mean field. Since that state isn't the collinear order that was calculated, neither of its temperatures is given as a value. Couplings from small turns may not hold so far from the calculated order, so they suggest only that turning some spins would lower it. In one direction its order has next to no stiffness, since its layers or chains are hardly coupled or since couplings cancel, and a lone layer or chain of such spins never quite orders. So the Monte Carlo's figure is only an estimate: the temperature at which the order spreads across the finite sample that was simulated, or across one of its layers. Whether and where the real crystal orders would depend on its anisotropy and on quantum fluctuations, which are left out.", "The response is on a k-mesh of 48 points, with a smearing of 0.05 eV.", "For Cr, Mn, Fe and Ni, r²SCAN's couplings are usually too strong (judging by Alaei et al., arXiv:2504.15764). Classical spins order too low, which partly hides that in the temperature.", "The remaining notes are on the crystal's structure and ground state.", "The magnetic order is undecided, since the states that were compared may fill their orbitals differently.", "In its magnetic order, a distortion shifts atoms by up to 0.02 Å, which is averaged out in the structure that is given.", "The ground state's band edges weren't searched for again with spin–orbit coupling, so its gap with that may be too wide.", "Without a U, the gap in r²SCAN of a compound with moments on an open d shell can be several times too narrow."]}, "run_times": {"this_property": ["r²SCAN single point (36 atoms, 30 k-points, spin-polarised, light settings): 16 s on 16 vCPUs (Intel Xeon).", "r²SCAN single point with exchange couplings (36 atoms, 48 k-points, spin-polarised): 5.5 min on 16 vCPUs (Intel Xeon).", "UppASD, classical Heisenberg Monte Carlo temperature scan with the model's ground state (4 spins and 164 couplings per cell, supercells of some thousands of spins): 5.4 min on 2 vCPUs (AMD EPYC).", "Together these used 1.7 vCPU-hours."]}}